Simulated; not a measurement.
{"formula": "Ba2LaRuO6", "space_group": "C2/m", "property": "lattice thermal conductivity", "of": {"temperature_K": 300}, "method": {"name": "the phonons' Boltzmann equation with three-phonon, four-phonon and isotope scattering but none by spins, and wave-like tunnelling between branches, on forces from r²SCAN", "program": "The DFT code, phono3py 4.13 and FourPhonon 1.3, with our own scripts for the force constants", "known_error": "In our test of r²SCAN near 300 K on 7 crystals with such strongly damped phonons, it was typically a factor of 1.4 from the measured value, and mostly too low. None of those was a metal or a magnet, or held hydrogen."}, "notes": ["The conductivity is a mean over directions, for the perfect lattice as it is at 0 K, whether or not that survives to this temperature.", "The force constants were fitted to the forces in 70 randomly displaced supercells, with Born charges found by perturbation theory with PBEsol+U, on the crystal as relaxed in that, with a U of 3.5 eV on Ru.", "The forces are those of the antiferromagnetic state that was calculated, at 0 K. Heat that the spins carry is left out, and so is their scattering of phonons. That scattering would lower the lattice's part, above all where the spins are disordered. In our test at 300 K, MnF₂, MnO and MnTe, and NiO and Fe₂O₃ with a U, came out at 0.7 to 1.4 times their measured conductivities, but Cr₂O₃ at 3.4 times.", "The strongest bonds set the cubic forces' share, which says little of a loosely held atom.", "The carriers' medians are weighted by the heat that each mode carries, and that of the free path needn't be the product of the other two. These medians follow whichever modes still carry the heat, so more scattering can raise them.", "Branches are counted from the lowest at each wavevector.", "The phonons' mesh has 810 wavevectors, and a listed mode's share of the heat is that of all its equivalent wavevectors together. The modes nearest Γ also stand for the longer waves that the mesh misses, so their shares, and those of the lowest frequencies, depend on the mesh. The four-phonon rates are sampled at random, so the lifetime and share of a mode that is scattered mostly that way can be far off.", "Tunnelling between branches is in the conductivity, and is left out of the shares of the heat and of the medians.", "The grains' walls are taken to scatter every phonon. The values by axis within one grain have the bulk crystal's tunnelling.", "An element's sites are numbered in the order in which the structure lists them.", "The heat capacity and the diffusivity too are the vibrations' alone.", "Wavevectors q are in the reciprocal axes of the conventional cell.", "The remaining notes are on the crystal's structure and ground state.", "r²SCAN can choose the wrong magnetic order, or give one to a crystal that really has none."], "caution": "Some of these results are doubtful; see the notes after them.", "structure": {"cell": {"a": 10.446, "b": 6.027, "c": 6.098, "beta": 125.24}, "sites": [["Ba", "4i", 0.2477, 0, 0.7443], ["La", "2a", 0, 0, 0], ["Ru", "2d", 0, 0.5, 0.5], ["O", "4i", 0.2738, 0, 0.2219], ["O", "8j", 0.0278, 0.2709, 0.3029]], "relaxed_in": "r²SCAN", "starting_structure": "a measured one from the Crystallography Open Database"}, "values": {"conductivity_W_per_m_K": 1.7, "conductivity_by_axis_W_per_m_K": {"a": 1.7, "b": 1.5, "c": 1.7}, "isotopically_pure_conductivity_W_per_m_K": 1.7, "conductivity_in_100_nm_grains_W_per_m_K": 1.5, "conductivity_by_axis_within_one_100_nm_grain_W_per_m_K": {"a": 1.6, "b": 1.5, "c": 1.6}, "frequency_below_which_heat_is_carried_in_100_nm_grains_cm-1": {"50%": 105, "90%": 333}, "percent_of_heat_by_the_lowest_three_branches_in_100_nm_grains": 40, "lattice_thermal_diffusivity_mm2_per_s": 0.75, "isochoric_heat_capacity_MJ_per_m3_K": 2.22, "heat_carriers": {"median_free_path_nm": 2.4, "median_speed_km_per_s": 2.0, "median_lifetime_ps": 1.4, "percent_of_heat_capacity_that_carries_half_the_heat": 6.3}, "frequency_below_which_heat_is_carried_cm-1": {"50%": 86, "90%": 326}, "percent_of_heat_by_frequency_cm-1": {"0 to 50": 32, "50 to 100": 21, "100 to 150": 22, "150 to 200": 9, "200 to 250": 3, "250 to 300": 1, "300 to 350": 4, "350 to 400": 4, "over 400": 3}, "percent_of_heat_by_branch": {"1": 12, "2": 21, "3": 12, "4": 3, "5": 2, "6": 2, "7 to 30": 48}, "modes_that_carry_the_most_heat": [{"branch": 2, "at": "q = (0, 0, 1/9)", "equivalent_wavevectors": 2, "frequency_cm-1": 24, "speed_km_per_s": 3.3, "lifetime_ps": 24, "percent_of_heat": 2.6}, {"branch": 3, "at": "q = (0, 0, 1/9)", "equivalent_wavevectors": 2, "frequency_cm-1": 40, "speed_km_per_s": 5.0, "lifetime_ps": 10.0, "percent_of_heat": 2.5}, {"branch": 3, "at": "q = (1/5, 0, 0)", "equivalent_wavevectors": 2, "frequency_cm-1": 46, "speed_km_per_s": 5.5, "lifetime_ps": 7.8, "percent_of_heat": 2.3}, {"branch": 3, "at": "q = (1/5, 0, −1/9)", "equivalent_wavevectors": 2, "frequency_cm-1": 38, "speed_km_per_s": 5.2, "lifetime_ps": 7.2, "percent_of_heat": 1.8}, {"branch": 2, "at": "q = (1/5, 0, −1/9)", "equivalent_wavevectors": 2, "frequency_cm-1": 23, "speed_km_per_s": 3.3, "lifetime_ps": 18, "percent_of_heat": 1.8}, {"branch": 2, "at": "q = (0, 1/9, 1/9)", "equivalent_wavevectors": 4, "frequency_cm-1": 27, "speed_km_per_s": 3.3, "lifetime_ps": 10, "percent_of_heat": 1.8}, {"branch": 2, "at": "q = (1/5, 1/9, 0)", "equivalent_wavevectors": 4, "frequency_cm-1": 31, "speed_km_per_s": 3.4, "lifetime_ps": 6.2, "percent_of_heat": 1.1}, {"branch": 2, "at": "q = (1/5, 1/9, −1/9)", "equivalent_wavevectors": 4, "frequency_cm-1": 27, "speed_km_per_s": 3.3, "lifetime_ps": 6.1, "percent_of_heat": 1.0}], "heat_capacity_weighted_anharmonic_linewidth_percent_of_frequency": 4.1, "cubic_forces_at_classical_thermal_displacements_percent_of_harmonic": 15, "four_phonon_percent_of_heat_carrying_phonons_scattering": 19, "tunnelling_percent_of_conductivity": 21}, "ground_state": {"method": "r²SCAN", "program": "dft", "energy_above_hull_meV_per_atom": 0, "magnetic_order": "antiferromagnetic"}, "notes_on_the_results": {"notes": ["The conductivity would be 24% higher without four-phonon scattering, and 1% lower in the relaxation-time approximation.", "Our own correction for the longest sound waves, which phono3py's mesh samples poorly, gives 7% of the conductivity.", "Tunnelling isn't calculated again for the mean values without four-phonon scattering, with one isotope of each element and in grains, but is held at 0.35 W/(m K).", "By the fitted force constants, the lowest optical mode at Γ is 50 cm⁻¹, with 100% of its kinetic energy on O (89% on O2 and 11% on O1); and the lowest mode of the waves that double the cell, at the zone-boundary point q = (1, 0, 0), is 37 cm⁻¹, with 59% of its kinetic energy on Ba and 41% on O (41% on O2). Under 40 cm⁻¹ the fit can be off by tens of cm⁻¹, and can hide a weak instability.", "At 300 K its phonons are strongly damped. Heat then also shifts their frequencies, which is left out, and can change the value by a third or more.", "A separate calculation of its harmonic spectrum, by frozen waves, found no imaginary mode at its own wavevectors.", "The remaining notes are on the crystal's structure and ground state.", "The crystal's relaxation began in space group P-1 with 10 atoms in the primitive cell, and ended within 0.03 Å of the higher symmetry of space group C2/m.", "Without a U, the gap in r²SCAN of a compound with moments on an open d shell can be several times too narrow.", "The ground state leaves out spin–orbit coupling, which is strong on Ru, and can change or remove the moments, and with them the order and any gap."]}, "run_times": {"this_property": ["Drawing of randomly displaced supercells: 2 s on 4 vCPUs (Intel Xeon).", "r²SCAN single point, 74 runs (spin-polarised): from 16 s (60 atoms, 2×2×2 k-mesh) to 1.7 min (100 atoms, 12 k-points) on 16 vCPUs (AMD EPYC), summing to 51 min.", "PBEsol+U single point (20 atoms, 36 k-points, spin-polarised): 18 s on 4 vCPUs (AMD EPYC).", "PBEsol+U relaxation, 2 runs (20 atoms, spin-polarised): 16 s (36 k-points, 6 steps) and 19 s (120 k-points, 2 steps) on 16 vCPUs (AMD EPYC).", "PBEsol+U single point with band energies, 3 runs (20 atoms, 120 k-points, spin-polarised): from 18 s (bands at 30 k-points) to 33 s (bands at 131 k-points) on 16 vCPUs (AMD EPYC), summing to 69 s.", "PBEsol+U DFPT permittivity and Born charges with their ground state (20 atoms, 72 k-points, 288-point k-mesh for the field's response in a reduced basis, spin-polarised): 6.5 min on 32 vCPUs (AMD EPYC).", "phono3py and FourPhonon, phonon Boltzmann transport with three-phonon scattering and randomly sampled four-phonon processes, after a fit of force constants to given forces (10 atoms, 810 three-phonon q-points): 4.7 min on 16 vCPUs (AMD EPYC).", "Together these used 19 vCPU-hours."]}}